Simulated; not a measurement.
{"formula": "Sr3Pt7B2", "space_group": "R-3m", "property": "plasma frequency and Fermi velocity", "method": {"name": "r²SCAN", "program": "The DFT code and BoltzTraP2 26.3.1", "known_error": "In our tests on 28 metals, its plasma frequencies missed the measured ones by 13% in the median and were mostly too high, most of all in the magnets Fe and FeSn, at 1.7 and 2.6 times the measured."}, "notes": ["BoltzTraP2 interpolated the bands from 826 irreducible k-points. The sums over the Fermi surface are at 300 K, without spin–orbit coupling. The plasma frequency is Drude's, unscreened. All electrons are taken to have one mean free path λ, which isn't calculated. Correlations that make electrons heavier are left out."], "structure": {"cell": {"a": 5.595, "c": 23.135}, "sites": [["Sr", "3a", 0, 0, 0], ["Sr", "6c", 0, 0, 0.1441], ["Pt", "3b", 0, 0, 0.5], ["Pt", "18h", 0.1647, 0.8353, 0.3979], ["B", "6c", 0, 0, 0.3304]], "relaxed_in": "r²SCAN", "starting_structure": "a calculated one, made by putting other elements into a structure from the Materials Project or the Crystallography Open Database and relaxing it with the learned potential PET-OMat"}, "values": {"plasma_frequency_eV": 2.99, "rms_fermi_velocity_1e5_m_per_s": 5.68, "resistivity_times_mean_free_path_1e-16_ohm_m2": 33.0, "lowest_plasma_frequency_eV": 2.38, "highest_plasma_frequency_eV": 3.95, "resistivity_times_mean_free_path_along_best_axis_1e-16_ohm_m2": 21.1, "resistivity_times_mean_free_path_along_worst_axis_1e-16_ohm_m2": 45.8}, "ground_state": {"method": "r²SCAN", "program": "dft", "energy_above_hull_meV_per_atom": 0, "magnetic_order": "none"}, "notes_on_the_results": {"notes": ["The plasma frequency is 2.38 eV in the ab plane and 3.95 along c, with a root mean square of 2.99. On their own k-mesh, these sums have 0.19 states per eV and atom at the Fermi level.", "The resistivity times λ is 45.8 × 10⁻¹⁶ Ω m² in the ab plane and 21.1 along c, with a harmonic mean of 33.0."]}, "run_times": {"this_property": ["r²SCAN single point with band energies (12 atoms, 196 k-points, bands at 48 k-points): 17 s on 4 vCPUs (AMD EPYC).", "r²SCAN single point with band energies, 6 runs (12 atoms, 196 k-points): from 14 s (bands at 132 k-points) to 27 s (bands at 320 k-points) on 16 vCPUs (AMD EPYC), summing to 2.2 min.", "BoltzTraP2, band interpolation and Boltzmann transport, 4 runs (12 atoms, 6 bands): from 4 s (48 irreducible k-points) to 8 s (826 irreducible k-points) on 4 vCPUs (AMD EPYC), summing to 25 s.", "Together these used 37 vCPU-minutes."]}}